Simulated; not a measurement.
{"formula": "C4H2Cl2N2", "space_group": "P2_1/c", "property": "effective masses", "method": {"name": "r²SCAN+rVV10 without spin–orbit coupling or phonons, as the bare bands' conductivity masses, averaged over each edge's carriers at 300 K", "program": "The DFT code and BoltzTraP2 26.3.1"}, "notes": ["A carrier's mass is the harmonic mean over directions.", "The distance to the next band is the least at one k-point, among the states within 0.1 eV of the edge.", "Coordinates of k are in the reciprocal axes of the conventional cell.", "The remaining notes are on the crystal's structure and ground state.", "In a crystal of molecules, the gap in r²SCAN+rVV10 was typically 35 to 45% narrower than by G₀W₀ in our tests."], "caution": "Some of these results are doubtful; see the notes after them.", "values": {"electron_mass_mₑ": 5.9, "electron_masses_by_direction_mₑ": {"along b": 4.4, "at 14° from [10−1]": 5.3, "at 18° from [101]": 10}, "electron_density_of_states_mass_mₑ": 6.7, "effective_density_of_conduction_states_at_300_K_per_cm3": 4.3e+20, "conduction_bottom_at": "near k = (0.04, 0, 0.43)", "distance_to_the_next_conduction_band_eV": 0.0, "hole_mass_mₑ": 10, "hole_masses_by_direction_mₑ": {"at 13° from [101]": 6.3, "along b": 11, "at 18° from [10−1]": 21}, "hole_density_of_states_mass_mₑ": 11, "effective_density_of_valence_states_at_300_K_per_cm3": 9.7e+20, "valence_top_at": "near k = (0.2, 0, −0.38)", "distance_to_the_next_valence_band_eV": 0.0}, "structure": {"cell": {"a": 7.415, "b": 10.594, "c": 6.897, "beta": 90.76}, "sites": [["C", "4e", 0.0429, 0.1463, 0.2502], ["C", "4e", 0.1012, 0.0252, 0.2949], ["C", "4e", 0.2713, 0.0174, 0.3801], ["C", "4e", 0.3016, 0.2276, 0.3621], ["H", "4e", 0.0186, 0.5574, 0.767], ["H", "4e", 0.3295, 0.5722, 0.9242], ["N", "4e", 0.1409, 0.2511, 0.782], ["N", "4e", 0.3742, 0.1192, 0.4141], ["Cl", "4e", 0.1691, 0.6692, 0.3501], ["Cl", "4e", 0.431, 0.139, 0.9062]], "relaxed_in": "r²SCAN+rVV10", "starting_structure": "a measured one from the Crystallography Open Database"}, "ground_state": {"method": "r²SCAN+rVV10", "program": "dft", "energy_above_hull_meV_per_atom": 240, "magnetic_order": "none"}, "notes_on_the_results": {"notes": ["HSE06 puts the conduction bottom near k = (0, 0, 0.33), so the electrons' masses may differ from these.", "HSE06 puts the valence top near k = (0, 0, 0.33), so the holes' masses may differ from these.", "The remaining notes are on the crystal's structure and ground state.", "Its volume ends 7% smaller than in the measured structure from which it began. The calculation leaves out thermal and zero-point expansion."], "on_the_method": {"known_error": "We have no test on crystals of molecules or on bands as narrow as its electrons' and holes', whose masses depend strongly on the functional, and whose real carriers often hop as small polarons."}}, "run_times": {"this_property": ["r²SCAN+rVV10 single point with band energies, 6 runs (40 atoms, 24 k-points): from 9 s (bands at 2 k-points) to 42 s (bands at 320 k-points) on 16 vCPUs (AMD EPYC), summing to 2.8 min.", "BoltzTraP2, band interpolation and Boltzmann transport (40 atoms, 13 bands, 490 irreducible k-points): 5 s on 4 vCPUs (AMD EPYC).", "Together these used 45 vCPU-minutes."]}}